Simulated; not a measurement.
{"formula": "Cu6CoF12", "space_group": "P-1", "property": "relaxed structure and formation energy", "method": {"name": "r²SCAN+U (U = 2.3 eV on Co)", "program": "dft", "known_error": "On oxides and halides with a U in our tests, it missed measured formation enthalpies by 0.03 eV per atom and volumes by 1% on average. Its competing phases and elements may have used any of our builds. Put on one zero, their energies agreed within 0.13 meV per atom in nine of ten, but about one magnetic run in fifty ended in another state."}, "notes": ["A learned potential took the relaxation's first steps, and DFT finished it. No distortion of lower symmetry was looked for, except any that an order of spins or orbitals brings, so the crystal may be unstable against one.", "The hull is built from a list of measured and predicted phases of these elements, in the same method. Most of those were relaxed by a learned potential and then loosely by DFT, which in a few left the potential's cell as it was.", "The energies of the metals with a U, and of O₂, F₂ and Cl₂, each have a shift that is fitted to measured formation enthalpies.", "In our tests on fluorides of Cr and Co, the method favoured the metal's higher valence by about 0.2 eV per metal atom, which bears on the energy above the hull.", "The states at the Fermi level are averaged over about 0.1 eV.", "A label such as Cu1 counts that element's sites, in the structure's order.", "The formation energy is relative to fcc Cu, Co's fitted energy and F₂'s fitted energy.", "Our list of phases has no other structure of this formula, so none was compared.", "r²SCAN+U can choose the wrong magnetic order, or give one to a crystal that really has none."], "caution": "Some of these results are doubtful; see the notes after them.", "structure": {"cell": {"a": 6.057, "b": 6.104, "c": 6.295, "alpha": 99.34, "beta": 101.53, "gamma": 97.83}, "sites": [["Cu", "2i", 0.1545, 0.573, 0.3288], ["Cu", "2i", 0.2613, 0.076, 0.6017], ["Cu", "2i", 0.3861, 0.6761, 0.8905], ["Co", "1a", 0, 0, 0], ["F", "2i", 0.0519, 0.683, 0.8835], ["F", "2i", 0.1272, 0.3444, 0.5845], ["F", "2i", 0.1881, 0.9724, 0.2898], ["F", "2i", 0.3039, 0.1109, 0.9181], ["F", "2i", 0.3587, 0.7764, 0.6057], ["F", "2i", 0.3999, 0.5604, 0.1709]], "relaxed_in": "r²SCAN+U (U = 2.3 eV on Co)", "before_relaxation": {"source": "a calculated one from the Alexandria database", "space_group": "P-1", "cell": {"a": 6.137, "b": 6.234, "c": 6.362, "alpha": 99.67, "beta": 101.52, "gamma": 97.54}, "sites": [["Cu", "2i", 0.1541, 0.5686, 0.3295], ["Cu", "2i", 0.2541, 0.0733, 0.6004], ["Cu", "2i", 0.3862, 0.6747, 0.8895], ["Co", "1a", 0, 0, 0], ["F", "2i", 0.053, 0.6858, 0.8845], ["F", "2i", 0.1289, 0.346, 0.5849], ["F", "2i", 0.1858, 0.9728, 0.288], ["F", "2i", 0.3013, 0.1116, 0.9173], ["F", "2i", 0.3548, 0.7759, 0.6043], ["F", "2i", 0.3978, 0.5559, 0.1692]]}}, "values": {"formation_energy_eV_per_atom": -1.768, "energy_above_hull_meV_per_atom": 63, "band_gap_eV": 0.0, "states_at_fermi_level_per_eV_per_atom": 0.33, "unenhanced_sommerfeld_coefficient_mJ_per_K2_per_mol_of_atoms": 0.77, "density_g_per_cm3": 5.01, "volume_Å3_per_atom": 11.66, "magnetic_order": "ferrimagnetic", "kind_of_order_is_decided_in_this_method": false, "net_moment_μB_per_formula_unit": 1.0, "dimensions_of_bonding": 3, "is_polar": false, "nearest_neighbours_Å": {"Cu–F": 1.9, "Co–F": 1.99}, "neighbours": {"Cu1": "6 F (4 at 1.95 to 2.03 and 2 at 2.31 to 2.47 Å) [1 more F at 2.95 Å]", "Cu2": "5 F (4 at 1.90 to 2.00 and 1 at 2.78 Å) [CuF₄ square, angles 83 to 95°; 2 more F at 2.92 to 2.97 Å]", "Cu3": "7 F (5 at 1.97 to 2.14 and 2 at 2.63 to 2.75 Å)", "Co": "6 F (2 at 1.99, 2 at 2.04 and 2 at 2.07 Å) [CoF₆ octahedron, angles 86 to 94°]", "F1": "2 Cu at 1.98 and 2.02 Å and 1 Co at 2.04 Å", "F2": "4 Cu (2 at 1.93 to 1.99, 1 at 2.31 and 1 at 2.63 Å, the nearest two 131° apart)", "F3": "2 Cu at 1.90 and 2.47 Å and 1 Co at 1.99 Å", "F4": "3 Cu (1 at 1.93, 1 at 2.14 and 1 at 2.75 Å) and 1 Co at 2.07 Å", "F5": "3 Cu (1 at 1.97, 1 at 2.00 and 1 at 2.03 Å)", "F6": "4 Cu (3 at 1.95 to 2.11 and 1 at 2.78 Å)"}, "shortest_distances_of_other_pairs_Å": {"Cu–Cu": 3.07, "Cu–Co": 3.28}, "lowest_mixture_of_other_formulas": [{"formula": "CuF2", "space_group": "P2_1/c", "share_of_atoms": 0.789, "formation_energy_eV_per_atom": -1.847, "structure_is_from": "the Materials Project"}, {"formula": "CoF2", "space_group": "P4_2/mnm", "share_of_atoms": 0.158, "formation_energy_eV_per_atom": -2.363, "structure_is_from": "the Materials Project"}, {"formula": "Cu", "share_of_atoms": 0.053}], "energy_above_that_mixture_meV_per_atom": 63}, "notes_on_the_results": {"notes": ["Through its 6 F, Cu1 shares edges with 4 Cu, and corners with 5 Cu (Cu–F–Cu 105 to 134°) and 2 Co. Through its 5 F, Cu2 shares edges with 4 Cu, and corners with 3 Cu (Cu–F–Cu 105 to 131°) and 2 Co. Through its 7 F, Cu3 shares edges with 7 Cu and 1 Co, and corners with 2 Cu and 1 Co. Through its 6 F, Co shares edges with 2 Cu, and corners with 10 Cu.", "The magnetic order is undecided, since the lowest states are too close to rank with confidence.", "Occupations of the d shells' natural orbitals, out of 1 for each spin, with U = 2.3 eV on Co: Co, majority 1.00 × 3, 0.99 × 2 and minority 1.00 × 2, 0.09, 0.08, 0.03.", "The electrons with a U may settle in several states, and this is the lowest that a search found in this cell.", "Its Fermi level lies about 0.3 eV above a gap of about 0.6 eV, with 2 electrons between them for every 19 atoms.", "The crystal comes out as a metal with its U, which suits insulators: a U favours moments, and an order of charges or orbitals that would open a gap can be missed."]}, "run_times": {"relaxation_and_ground_state": ["The learned potential PET-OMat, first guess at the structure, which DFT may not use (19 atoms): 12 s on 4 vCPUs (AMD EPYC).", "r²SCAN+U single point, 63 runs: from 12 s (19 atoms, 48 k-points, spin-polarised) to 2.0 min (38 atoms, 224 k-points, spin-polarised) on 16 vCPUs (AMD EPYC), summing to 36 min.", "r²SCAN+U single point, 2 runs (19 atoms, 3×3×3 k-mesh, spin-polarised, light settings): 14 to 19 s each on 4 vCPUs (AMD EPYC).", "r²SCAN+U search for the lowest filling of the orbitals, 2 runs (19 atoms, 18 k-points, spin-polarised, light settings): 34 s to 5.6 min each on 4 vCPUs (AMD EPYC).", "r²SCAN+U relaxation, 2 runs (spin-polarised, 6 steps): 73 s (19 atoms, 200 k-points) and 4.1 min (38 atoms, 224 k-points) on 16 vCPUs (AMD EPYC).", "r²SCAN+U single point with band energies, 2 runs (19 atoms, 448 k-points, spin-polarised): 60 s (bands at 14 k-points) and 2.3 min (bands at 538 k-points) on 16 vCPUs (AMD EPYC).", "Together these used 12 vCPU-hours."]}}